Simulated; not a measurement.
{"formula": "Bi2Te2S", "space_group": "R3m", "property": "Raman spectrum", "method": {"name": "harmonic modes at Γ, from force constants by displacements in r²SCAN+rVV10, and Born charges and Raman tensors by perturbation theory in r²SCAN, with Placzek's formula for a powder's areas at 532 nm and 300 K, off resonance", "program": "The DFT code, with our own scripts for the modes, their symmetries and their areas", "known_error": "In our tests on 40 insulators, half of 110 measured Raman lines were met within 1.4%, and nine in ten within 7%; the line of largest area was the one that is measured strongest in 8 of 10 crystals (whose spectra we took from memory), and no efficiency was set against a measured one."}, "notes": ["Strongest means of largest area. Widths aren't calculated, and a narrow line may stand taller.", "Only a few kinds of bond are examined in naming a mode's motion, so it may also stretch others.", "The vibrations are calculated without spin–orbit coupling, which can shift them with such heavy atoms.", "Stability away from Γ wasn't calculated.", "The remaining notes are on the crystal's structure and ground state.", "Without spin–orbit coupling, the gap in r²SCAN+rVV10 of a compound of Pb, Bi or Po can be far wider than the real one, as it is in PbTe and Bi₂Te₃.", "With spin–orbit coupling a gap in r²SCAN+rVV10 is usually too narrow, so it needn't be nearer the real one than the gap without."], "caution": "Some of these results are doubtful; see the notes after them.", "values": {"lines_allowed_by_symmetry": 8, "strongest_line_cm-1": 68, "strongest_line_percent_of_area": 23, "strongest_line_efficiency_1e-9_per_cm_per_sr": 76000, "total_efficiency_1e-9_per_cm_per_sr": 330000, "lines": [{"frequency_cm-1": 40, "symmetry": "E", "area_percent_of_strongest": null, "kinetic_energy_and_motion": "Bi 83%"}, {"frequency_cm-1": 64, "symmetry": "E", "area_percent_of_strongest": 27, "kinetic_energy_and_motion": "Te 61%, Bi 34%"}, {"frequency_cm-1": 68, "symmetry": "A1", "area_percent_of_strongest": 100, "kinetic_energy_and_motion": "Bi 65%, Te 28%"}, {"frequency_cm-1": 110, "symmetry": "E", "area_percent_of_strongest": 81, "kinetic_energy_and_motion": "Te 79%, Bi 20%"}, {"frequency_cm-1": 121, "symmetry": "A1", "area_percent_of_strongest": 25, "kinetic_energy_and_motion": "Te 77%, Bi 23%"}, {"frequency_cm-1": 153, "symmetry": "A1", "area_percent_of_strongest": 51, "kinetic_energy_and_motion": "Te 57%, Bi 41%"}, {"frequency_cm-1": 173, "symmetry": "E", "area_percent_of_strongest": 74, "kinetic_energy_and_motion": "S 87%; stretches Bi–S"}, {"frequency_cm-1": 208, "symmetry": "A1", "area_percent_of_strongest": 75, "kinetic_energy_and_motion": "S 86%; stretches Bi–S"}], "optical_modes_by_where_symmetry_allows_them": {"Raman and infrared": "4A1 + 4E"}, "mean_electronic_permittivity": 19.67}, "structure": {"cell": {"a": 4.272, "c": 30.088}, "sites": [["Bi", "3a", 0, 0, 0], ["Bi", "3a", 0, 0, 0.1934], ["Te", "3a", 0, 0, 0.3917], ["Te", "3a", 0, 0, 0.5951], ["S", "3a", 0, 0, 0.8171]], "relaxed_in": "r²SCAN+rVV10", "starting_structure": "a calculated one from the Alexandria database"}, "ground_state": {"method": "r²SCAN+rVV10", "program": "dft", "energy_above_hull_meV_per_atom": 51, "magnetic_order": "none"}, "notes_on_the_results": {"notes": ["Its lines under 50 cm⁻¹ aren't counted among the strongest, in the shares or in the efficiencies. They lie close to the laser's own line, and their areas go nearly as the inverse square of an unsure frequency. As calculated, and in percent of the strongest line above 50 cm⁻¹, the area is 11 at 40 cm⁻¹.", "The line at 110 cm⁻¹ is 81% as strong as the strongest, so a small error could make them change places.", "In the vibration at 68 cm⁻¹, with the largest move of an atom taken as 0.1 Å, the first-order changes of length include +0.01 to +0.09 Å for Bi–Te (3.03 to 3.27 Å long, and changing most at 3.27).", "For the three strongest lines above 50 cm⁻¹, the sites with at least 15% of the kinetic energy are: Bi2 (37%), Bi1 (28%) and Te1 (22%) in the A1 line at 68 cm⁻¹; Te1 (63%), Bi1 (19%) and Te2 (17%) in the E line at 110 cm⁻¹; S (86%) in the A1 line at 208 cm⁻¹. An element's sites are numbered in the structure's order.", "With a least direct gap of only 1.10 eV in r²SCAN+rVV10, the Raman strengths are rough, and in our test a gap of 1.2 eV gave ZnO the wrong strongest line. They grow fast as a gap narrows, so any error in the gap shows in them, and a laser of 2.33 eV that is near the real gap, or above it, gives other strengths, by resonance.", "Polar modes are given at their transverse frequencies, with only the Raman area that is scattered within about 15 cm⁻¹ of those. Their longitudinal and oblique waves scatter at other frequencies, up to 216 cm⁻¹, and are left out of the lines, the total and the shares.", "Spin–orbit coupling, which this spectrum leaves out, closes the crystal's calculated gap, and if it closes the real one these values don't hold.", "The remaining notes are on the crystal's structure and ground state.", "The crystal lies 51 meV per atom above another structure of this formula, a measured one (COD 9012420) in space group R-3m."]}, "run_times": {"this_property": ["r²SCAN+rVV10 finite-difference Γ-point phonons with their ground state (5 atoms, 169 k-points): 34 s on 16 vCPUs (AMD EPYC).", "r²SCAN DFPT permittivity and Born charges with their ground state (5 atoms, 169 k-points, 800-point k-mesh for the density and further k-points of its own for the field's response): 82 s on 16 vCPUs (AMD EPYC).", "r²SCAN DFPT Raman tensors and χ⁽²⁾ with their ground state (5 atoms, 64 k-points, 675-point k-mesh for the density and further k-points of its own for the field's response): 3.7 min on 16 vCPUs (AMD EPYC).", "Together these used 90 vCPU-minutes."]}}